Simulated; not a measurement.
{"material": "amorphous SiO₂/largely crystalline HfO₂ with an oxide layer of 75% Al and 25% Gd", "family": "dipole layers between amorphous silica and largely crystalline hafnia", "design": {"dopant": "Al", "codopant": "Gd", "share": 25}, "added_cations_1e14_per_cm2": {"Al": 5.44, "Gd": 1.81}, "method": "Learned potentials made this structure. NEP89 quenched the two films, and PET-MAD relaxed them, and then, with every mass set to 25 u, melted the middle of the stack at 5000 K, held it at 3200 K for 4.5 ps, cooled it to 1400 K in 9 ps and then to 100 K, and relaxed it. r²SCAN in VASP at 420 eV (PAW, Γ point, dipole correction) then relaxed it for up to 12 steps, towards 0.12 eV/Å. Atoms tagged 0 stayed where the potentials put them, and those tagged 2 moved as one body. A threshold shift is the vacuum step of a blank, which is the same stack with a layer of HfO₂, less this stack's. The learned potential is poor for open 4f shells, so it melted Y in place of Gd, and only the DFT relaxation tells the two apart. There Gd is trivalent, with its 4f electrons held in the core, so their levels are left out of the gap. Our DFT code has no PAW file of Eu, Gd or Yb with 4f in the core, so VASP calculated these cells. The undoped ones are our DFT code's.", "check_against_measurements": "This method missed its check: for six elements, differences between mean shifts were 0.32 V off, where 0.25 was allowed and predicting no change gives 0.44. That supports a large change's direction, and not its size. The other quantities are unchecked. Measured with Al alone, in other stacks: +40 mV for each 10¹⁴/cm² (Suarez-Segovia et al., IEEE Electron Device Letters), and +0.12 V for 0.56 nm of its oxide (Zheng et al., IEEE Transactions on Electron Devices, 2022). Measured with Gd alone, in other stacks: about −0.35 V from a cap of unknown dose, though +0.11 V without the gate's silicon overlayer (Caraveo-Frescas et al., Applied Physics Letters, 2012).", "limits": "There is no silicon channel, gate metal or fixed charge, and the layer was put at the interface by hand. The potentials have no explicit long-range electrostatics. PET-MAD's energies favour large dipoles more than r²SCAN's do, so it probably exaggerates differences between layers. The slab's free faces can set its gap. The melt's height is fixed by an assumed volume for each oxide, which the added thickness mostly repeats.", "note": "This is one small glass. Its step scatters from glass to glass by 0.6 to 1.2 V, depending on the layer, so only the mean of many is a prediction. A state's shares are of its weight inside VASP's PAW spheres, and another division would give other shares.", "zero_of_the_shifts": "The blank only adds HfO₂ to HfO₂, which should shift nothing, yet its vacuum step lies 0.26 ± 0.05 V from that of the stack with no layer, for an unknown cause. So the zero of these shifts is unsure by about that much, and those from the blank were mostly more negative than the measured ones. This layer's mean shift is negative from the blank and positive from the stack with no layer, so the calculation doesn't show which way it moves a threshold.", "threshold_shift_of_all_cells_V": {"mean": -0.094, "standard_error": 0.076, "cells": 127, "mean_from_the_stack_with_no_layer": 0.171}, "r2SCAN": {"vacuum_step_hafnia_less_silica_eV": -1.171, "slab_gap_eV": 4.469, "highest_filled_state_shares": {"Si": 0.0, "O": 0.94, "Hf": 0.06, "Al": 0.0, "Gd": 0.0}, "lowest_empty_state_shares": {"Si": 0.0, "O": 0.15, "Hf": 0.85, "Al": 0.0, "Gd": 0.0}, "threshold_shift_V": -0.921, "largest_force_left_eV_per_angstrom": 0.068, "dopants": {"Al": {"effective_coordination_number": 4.01, "oxygen_bond_angstrom": 1.779, "share_of_its_oxygens_on_Si": 0.48, "share_of_its_oxygens_on_Hf": 0.48}, "Gd": {"effective_coordination_number": 5.57, "oxygen_bond_angstrom": 2.347, "share_of_its_oxygens_on_Si": 0.55, "share_of_its_oxygens_on_Hf": 0.45}}, "Si_O_Si_bridges": 41, "oxygens_on_one_Si": 14, "O_O_bonds": 0}, "structure_from_the_learned_potentials": {"cell_angstrom": [10.5, 10.5, 29.0], "elements": "Si O Si Si Si O O O O Si O O Si O O O O O Si O O Si O O Si Si O Si O Si O O O O Si O O Si O Si O O O Si Si O Si Si Si O Si O O O Si O O O O O O O O Si O O O O O Si O O O Hf Hf Hf Hf Hf Hf O Hf O Hf O O O O O Hf Hf O O O O Hf O O O Hf O O O O O Hf O O O O Hf Hf Hf Hf O O O O O O O O Hf O Hf O O O Hf O O O O Hf O O O O Hf O Hf O O Hf O Al O Al Gd Al Gd O O O O Al O O O O Al O O Al O", "tags": "11110110001110111110001100100110001001000111100100111100011001000011011112122121111121212221122221111212121121221211221111211221112211222222122211111111111111111111", "positions_angstrom": [[9.032, 9.089, 12.005], [7.813, 10.146, 11.841], [4.311, 9.274, 12.339], [2.346, 7.372, 9.704], [8.864, 7.868, 6.604], [0.368, 2.828, 12.771], [1.785, 6.132, 10.533], [5.533, 2.681, 6.942], [7.373, 4.471, 6.302], [2.384, 2.802, 9.157], [2.749, 9.543, 12.931], [9.266, 3.548, 10.434], [5.712, 6.649, 11.285], [10.433, 10.126, 8.832], [8.164, 2.113, 12.456], [8.76, 1.15, 10.039], [9.012, 8.148, 10.673], [3.484, 1.823, 9.929], [7.974, 7.398, 9.669], [9.747, 3.645, 5.653], [7.304, 3.575, 8.746], [9.928, 2.061, 6.033], [4.607, 7.67, 11.994], [0.085, 9.671, 12.077], [4.35, 5.27, 9.062], [6.373, 3.944, 7.452], [2.243, 8.683, 10.663], [0.784, 9.171, 7.82], [3.167, 4.187, 8.942], [1.376, 5.948, 12.085], [10.494, 5.135, 11.872], [6.188, 0.344, 5.923], [8.029, 0.079, 7.768], [1.421, 7.861, 8.506], [0.119, 3.611, 11.309], [2.064, 2.247, 7.694], [4.922, 0.519, 8.275], [4.956, 3.006, 14.832], [10.311, 8.581, 6.683], [8.949, 4.845, 6.434], [3.718, 6.763, 9.141], [5.156, 1.601, 15.71], [8.701, 8.409, 13.456], [8.574, 4.422, 9.295], [4.803, 0.852, 9.917], [1.906, 10.106, 7.137], [2.13, 1.106, 6.56], [7.673, 1.168, 11.252], [5.07, 1.144, 6.775], [5.334, 5.141, 7.793], [0.017, 0.726, 15.987], [5.136, 9.612, 13.691], [6.207, 1.449, 10.555], [8.161, 5.824, 9.925], [7.746, 10.481, 6.162], [3.649, 1.097, 5.977], [9.071, 6.394, 5.929], [5.152, 5.314, 10.5], [6.699, 6.134, 12.457], [9.815, 1.931, 7.662], [0.899, 1.515, 5.562], [4.534, 10.119, 10.962], [9.45, 4.824, 7.991], [9.256, 0.728, 8.601], [8.181, 7.773, 8.089], [7.981, 8.925, 5.723], [2.363, 4.997, 12.887], [9.932, 0.731, 17.595], [8.751, 1.072, 5.445], [1.506, 8.878, 12.1], [6.466, 7.647, 10.209], [1.217, 3.07, 10.24], [1.638, 9.003, 19.787], [6.915, 9.114, 23.126], [8.824, 7.371, 17.866], [8.665, 6.53, 22.027], [5.162, 1.278, 22.024], [3.48, 4.954, 19.402], [5.163, 6.528, 22.028], [3.324, 3.573, 17.795], [6.839, 5.047, 19.471], [6.862, 1.155, 18.006], [10.093, 5.122, 15.768], [5.216, 3.747, 19.432], [1.662, 10.409, 23.495], [8.73, 1.001, 19.88], [10.418, 5.122, 21.547], [0.09, 9.798, 15.274], [10.414, 9.117, 23.126], [1.663, 6.528, 22.031], [10.41, 10.371, 21.542], [1.569, 1.006, 19.554], [8.653, 3.744, 19.73], [3.412, 10.366, 21.54], [10.414, 3.865, 23.128], [6.915, 2.391, 21.736], [1.661, 2.715, 23.552], [8.464, 5.532, 16.906], [8.594, 2.338, 18.303], [3.668, 1.043, 17.819], [8.658, 6.307, 19.732], [8.665, 7.966, 23.553], [10.477, 8.579, 17.91], [5.163, 10.407, 23.497], [6.764, 10.254, 19.448], [10.415, 7.647, 21.736], [1.676, 6.274, 19.916], [3.464, 2.844, 14.246], [8.662, 10.408, 23.501], [3.403, 10.191, 19.332], [8.665, 1.279, 22.026], [3.414, 9.114, 23.125], [10.319, 10.054, 19.338], [1.663, 7.968, 23.555], [5.089, 0.907, 19.962], [5.158, 8.512, 16.26], [6.916, 10.364, 21.541], [3.413, 7.641, 21.739], [5.213, 8.972, 19.021], [10.476, 6.881, 15.164], [1.666, 3.772, 19.617], [5.186, 2.532, 17.716], [10.413, 2.399, 21.733], [1.773, 2.367, 17.99], [6.361, 6.411, 17.827], [6.915, 7.641, 21.737], [8.661, 5.157, 23.498], [1.72, 7.584, 18.335], [8.364, 9.011, 19.148], [8.246, 8.295, 16.12], [5.164, 2.715, 23.55], [3.41, 5.114, 21.545], [10.451, 4.808, 19.421], [5.164, 6.192, 20.013], [6.911, 5.115, 21.542], [3.413, 2.392, 21.737], [5.162, 5.156, 23.5], [3.412, 3.863, 23.128], [8.665, 2.716, 23.554], [1.661, 1.28, 22.022], [6.634, 5.959, 15.01], [5.164, 7.966, 23.551], [6.914, 3.863, 23.126], [1.663, 5.158, 23.507], [4.958, 7.624, 17.809], [6.024, 3.489, 13.744], [9.642, 8.387, 14.985], [6.557, 8.085, 14.615], [6.711, 5.134, 16.551], [3.822, 10.277, 15.812], [8.729, 4.299, 14.237], [5.255, 4.014, 16.156], [7.07, 3.69, 17.731], [0.222, 6.08, 17.791], [1.975, 3.625, 13.873], [2.932, 9.077, 17.592], [1.08, 3.976, 15.29], [10.366, 3.348, 17.802], [3.513, 6.525, 18.016], [9.258, 2.645, 13.71], [1.551, 1.235, 16.239], [1.169, 7.42, 12.722], [7.06, 4.891, 13.669], [9.54, 1.748, 15.188]]}, "structure_after_r2SCAN": {"cell_angstrom": [10.5, 10.5, 29.0], "elements": "Si O Si Si Si O O O O Si O O Si O O O O O Si O O Si O O Si Si O Si O Si O O O O Si O O Si O Si O O O Si Si O Si Si Si O Si O O O Si O O O O O O O O Si O O O O O Si O O O Hf Hf Hf Hf Hf Hf O Hf O Hf O O O O O Hf Hf O O O O Hf O O O Hf O O O O O Hf O O O O Hf Hf Hf Hf O O O O O O O O Hf O Hf O O O Hf O O O O Hf O O O O Hf O Hf O O Hf O Al O Al Gd Al Gd O O O O Al O O O O Al O O Al O", "tags": "11110110001110111110001100100110001001000111100100111100011001000011011112122121111121212221122221111212121121221211221111211221112211222222122211111111111111111111", "positions_angstrom": [[8.959, 9.045, 11.952], [7.745, 10.104, 11.798], [4.237, 9.244, 12.27], [2.329, 7.35, 9.714], [8.864, 7.868, 6.604], [0.244, 2.754, 12.682], [1.819, 6.117, 10.593], [5.533, 2.681, 6.942], [7.373, 4.471, 6.302], [2.384, 2.802, 9.157], [2.68, 9.491, 12.951], [9.237, 3.502, 10.38], [5.692, 6.614, 11.241], [10.433, 10.126, 8.832], [8.004, 2.119, 12.334], [8.721, 1.117, 10.026], [9.009, 8.165, 10.587], [3.444, 1.805, 9.932], [7.955, 7.385, 9.645], [9.747, 3.645, 5.653], [7.304, 3.575, 8.746], [9.928, 2.061, 6.033], [4.596, 7.628, 11.99], [0.002, 9.653, 12.079], [4.35, 5.27, 9.062], [6.373, 3.944, 7.452], [2.191, 8.649, 10.698], [0.784, 9.171, 7.82], [3.167, 4.187, 8.942], [1.305, 5.913, 12.118], [10.432, 5.114, 11.807], [6.188, 0.344, 5.923], [8.029, 0.079, 7.768], [1.421, 7.861, 8.506], [0.072, 3.589, 11.252], [2.064, 2.247, 7.694], [4.922, 0.519, 8.275], [4.683, 2.773, 14.577], [10.311, 8.581, 6.683], [8.949, 4.845, 6.434], [3.718, 6.763, 9.141], [4.855, 1.373, 15.467], [8.555, 8.217, 13.285], [8.563, 4.424, 9.282], [4.739, 0.82, 9.891], [1.906, 10.106, 7.137], [2.13, 1.106, 6.56], [7.586, 1.109, 11.184], [5.07, 1.144, 6.775], [5.334, 5.141, 7.793], [-0.28, 0.404, 15.75], [5.068, 9.617, 13.587], [6.132, 1.395, 10.51], [8.143, 5.816, 9.923], [7.746, 10.481, 6.162], [3.649, 1.097, 5.977], [9.071, 6.394, 5.929], [5.134, 5.272, 10.489], [6.667, 6.044, 12.388], [9.815, 1.931, 7.662], [0.899, 1.515, 5.562], [4.432, 10.062, 10.886], [9.45, 4.824, 7.991], [9.256, 0.728, 8.601], [8.181, 7.773, 8.089], [7.981, 8.925, 5.723], [2.206, 4.937, 12.983], [9.576, 0.414, 17.322], [8.751, 1.072, 5.445], [1.413, 8.849, 12.116], [6.44, 7.627, 10.184], [1.202, 3.078, 10.215], [1.264, 8.689, 19.504], [6.503, 8.762, 22.806], [8.434, 7.063, 17.65], [8.253, 6.178, 21.707], [4.751, 0.926, 21.704], [3.091, 4.65, 19.098], [4.751, 6.176, 21.708], [2.955, 3.286, 17.51], [6.446, 4.72, 19.182], [6.476, 0.847, 17.726], [9.822, 4.806, 15.701], [4.834, 3.441, 19.132], [1.25, 10.057, 23.175], [8.333, 0.668, 19.577], [10.006, 4.77, 21.228], [-0.146, 9.458, 15.092], [10.002, 8.765, 22.806], [1.251, 6.176, 21.711], [9.999, 10.019, 21.222], [1.177, 0.687, 19.24], [8.255, 3.404, 19.444], [3.0, 10.014, 21.22], [10.002, 3.513, 22.808], [6.503, 2.039, 21.416], [1.25, 2.363, 23.232], [8.103, 5.233, 16.702], [8.2, 2.012, 18.022], [3.298, 0.773, 17.545], [8.258, 5.968, 19.475], [8.253, 7.614, 23.234], [10.087, 8.25, 17.674], [4.751, 10.055, 23.177], [6.361, 9.934, 19.144], [10.003, 7.295, 21.416], [1.298, 5.947, 19.621], [3.206, 2.571, 13.958], [8.25, 10.056, 23.181], [3.01, 9.887, 19.018], [8.253, 0.927, 21.706], [3.002, 8.762, 22.805], [9.936, 9.738, 19.053], [1.252, 7.616, 23.235], [4.694, 0.573, 19.661], [4.786, 8.185, 15.962], [6.504, 10.012, 21.221], [3.001, 7.289, 21.419], [4.82, 8.664, 18.707], [10.203, 6.532, 15.002], [1.271, 3.451, 19.305], [4.812, 2.238, 17.431], [10.001, 2.047, 21.414], [1.419, 2.084, 17.701], [5.993, 6.122, 17.575], [6.503, 7.289, 21.417], [8.249, 4.805, 23.178], [1.345, 7.289, 18.068], [7.956, 8.695, 18.866], [7.959, 7.978, 15.893], [4.752, 2.363, 23.231], [2.998, 4.762, 21.225], [10.049, 4.463, 19.151], [4.76, 5.858, 19.709], [6.499, 4.763, 21.223], [3.001, 2.04, 21.417], [4.75, 4.804, 23.18], [3.0, 3.511, 22.808], [8.253, 2.364, 23.234], [1.249, 0.928, 21.703], [6.315, 5.685, 14.811], [4.752, 7.614, 23.231], [6.502, 3.511, 22.806], [1.252, 4.806, 23.187], [4.572, 7.311, 17.506], [5.778, 3.283, 13.523], [9.405, 8.05, 14.83], [6.304, 7.829, 14.37], [6.359, 4.841, 16.317], [3.483, 10.014, 15.496], [8.509, 4.083, 14.136], [4.88, 3.778, 15.908], [6.7, 3.366, 17.445], [-0.151, 5.769, 17.578], [1.749, 3.458, 13.785], [2.54, 8.788, 17.308], [0.828, 3.674, 15.214], [9.958, 3.054, 17.509], [3.126, 6.228, 17.732], [9.119, 2.497, 13.581], [1.236, 0.942, 15.98], [1.08, 7.392, 12.74], [6.865, 4.656, 13.504], [9.274, 1.42, 14.925]]}, "run_times": ["melt and quench of 2 cells with the learned potential PET-MAD, 64 runs (164 atoms): 2,095 to 5,584 s each on 4 vCPUs (AMD EPYC, Intel Xeon).", "r²SCAN relaxation in VASP, 128 runs (164 atoms): 663 to 18,390 s each on 16 vCPUs (AMD EPYC, Intel Xeon).", "HSE06 single point in VASP, 4 runs (164 atoms): 1,049 to 1,639 s each on 16 vCPUs (AMD EPYC, Intel Xeon)."]}